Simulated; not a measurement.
{"formula": "HfZr5N6", "space_group": "C2/m", "property": "orbital make-up of the electronic states", "method": {"name": "r²SCAN, with Löwdin's projections of the states", "program": "our DFT code", "known_error": "In our tests on 61 crystals, our DFT code and VASP agreed within 0.05 eV on a centre and 1 point on a share nine times in ten, but another choice of orbitals often changes a share by 10 to 60% of itself, and typically moves a centre by 0.1 eV, or by 0.3 for an early metal's d and 0.7 for a metal's p."}, "notes": ["Our DFT code projects the states on free atoms' orbitals, made orthogonal by Löwdin's method, and our own script averages over energy, so counts and shares are approximate.", "A shell's centre is the mean energy of the middle 80% of its filled states, over all its element's atoms, and its marks are the means around their 10% and 90% points. Its count includes its share of the bonds, so a formally empty shell has one too.", "What a shell has below the lowest energy that is counted, as in the 2s bands of N, O and F, is left out, so its count can be short.", "Energies are from the Fermi level, and states are counted down to −12 eV. A shell may have gaps between its marks, so its centre is a mean and needn't be a level. Weight in a distant band can pull a mark far out, and the centre too.", "Densities of states are of both spins, and are converged to about 5%, except beside narrow peaks and in dips. Those at the Fermi level are averaged over about 0.1 eV, so beside a steep edge they take in its tail.", "The rest of the states lies in shells that aren't named, such as most elements' outer s, or in no orbital, as between the atoms. Most metals' empty p shells aren't projected on, so their neighbours' counts and shares take in part of that weight.", "These states are calculated without spin–orbit coupling, which would split Hf 5d."], "values": {"filled_shells": {"Hf 5d": {"electrons_per_atom": 2.3, "centre_eV": -4.89, "lower_mark_eV": -7.0, "upper_mark_eV": -0.8}, "Zr 4d": {"electrons_per_atom": 2.5, "centre_eV": -4.26, "lower_mark_eV": -6.8, "upper_mark_eV": -0.5}, "N 2p": {"electrons_per_atom": 4.1, "centre_eV": -5.44, "lower_mark_eV": -6.9, "upper_mark_eV": -3.7}}, "states_at_the_fermi_level_per_eV_per_atom": 0.31, "mean_states_per_eV_per_atom_in_ranges_from_the_fermi_level": {"−1.5 to 0 eV": 0.24, "−0.3 to 0 eV": 0.3, "0 to 0.3 eV": 0.34, "0 to 1.5 eV": 0.37}, "shares_at_the_fermi_level_percent": {"Zr 4d": 69, "N 2p": 17, "Hf 5d": 10, "the rest": 4}, "states_at_the_fermi_level_per_eV_per_atom_of_its_element": {"Hf 5d": 0.36, "Zr 4d": 0.52, "N 2p": 0.11}}, "structure": {"cell": {"a": 5.607, "b": 9.709, "c": 5.603, "beta": 109.46}, "sites": [["Hf", "2a", 0, 0, 0], ["Zr", "2d", 0, 0.5, 0.5], ["Zr", "4g", 0, 0.3328, 0], ["Zr", "4h", 0, 0.1677, 0.5], ["N", "4i", 0.2456, 0, 0.7536], ["N", "8j", 0.2458, 0.1638, 0.246]], "relaxed_in": "r²SCAN", "starting_structure": "a calculated one from the Alexandria database"}, "ground_state": {"method": "r²SCAN", "program": "our DFT code", "energy_above_hull_meV_per_atom": 27, "magnetic_order": "none"}, "notes_on_the_results": {"notes": ["Within 1.5 eV of the Fermi level the density of states, per eV and atom and averaged over about 0.1 eV, is highest (0.42) at the upper end of that range. Within 1.5 eV of the Fermi level it is lowest (0.16) at the lower end of that range."]}, "run_times": {"this_property": ["Our DFT code, r²SCAN single point with density of states (12 atoms, 448 k-points, 2,548-point k-mesh for the density of states): 31 s on 16 vCPUs (AMD EPYC)."]}}